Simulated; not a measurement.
{"material": "K(110) on TiO₂-ended SrTiO₃(001) (cubic perovskite structure)", "family": "metal films on oxides and halides", "design": {"metal": "K(110)", "substrate": "SrTiO3(001):TiO2"}, "interface": "K(110) on TiO₂-ended SrTiO₃(001) (cubic perovskite structure)", "metal_structure": "bcc", "model": "A clean film on a clean face, at 0 K. It is strained to a common cell with at least six of its atoms to a layer, and never to a smaller one or a multiple of that, even where the two lattices match, so it usually meets the face at many different sites. The work of adhesion is the work to part them, or twice the metal's surface energy if that is less. The contact angle follows from it by the Young–Dupré equation.", "method": "r²SCAN+rVV10 with PAW at 450 eV, in the DFT code. The learned potential PET-MAD searched for the face's reconstruction and the film's placing, and DFT relaxed the lowest that it found, with the ceramic's lower half held and the film's outer layers rigid. There is no dipole correction. Each material's crystal and surface energy, and an insulator's band edges, were calculated once beforehand, and aren't among this design's timed runs.", "check_against_measurements": {"summary": "The work of adhesion was compared with published wetting, mostly read at second hand (Harding 1970, Ogino 1973, Li 1992, Gladkikh 2015, and others). Nearly all is of liquid drops, whose works were divided by 0.78, the median ratio of the liquids' measured tensions to the calculated surface energies. On 46 pairs, changes were 0.73 J/m² off, against 0.84 for predicting none, but changes of substrate alone were no better than predicting none, and Fe, Co and Ni on silica came out about 1 J/m² too low. So the least change is supported only for a change of metal. A single contact angle, fitted to all pairs, does better, at 0.60. Pairs that reacted in the laboratory were left out, though some are allowed here, such as Ti on MgO. The angle was not scored, and the height and the barrier are unchecked. Three pairs that were found later, on Y₂O₃ and BaTiO₃, were missed by 0.4 to 0.6 J/m², and leave those figures nearly as they are. Only 16 of the listed crystals were compared, so the rest are unchecked, as are films of Sb, Bi and compounds.", "properties": {"work of adhesion": {"bar": "missed, with an error in a change of 0.73 J/m² where at most 0.45 was allowed, and 73% of signs right where 80% were needed", "least_change_taken_as_resolved": "0.8 J/m²"}}, "failed": {"a work of adhesion's change between two substrates": "an error in a change of 0.68 J/m², against a bar of 0.45 and 0.60 for predicting no change"}}, "warnings": ["A barrier below about 1 eV may be no barrier at all, since r²SCAN's Fermi level stops near its own conduction edge, which lies up to 0.8 eV below HSE06's.", "There is no Hubbard U, and no spin unless the metal is a magnet, so electrons that pass to the oxide's cations are poorly described."], "caution": "Some of these results are doubtful; see the notes after them.", "work_of_adhesion_J_per_m2": 0.26, "work_to_part_J_per_m2": 1.11, "work_to_part_before_sides_relax_J_per_m2": 1.7, "work_to_part_by_PET_MAD_J_per_m2": 1.1, "given_back_as_sides_relax_J_per_m2": {"film": 0.12, "ceramic": 0.47}, "contact_angle_degrees": 0, "metal_surface_energy_J_per_m2": 0.13, "ceramic_surface_energy_mean_of_both_faces_J_per_m2": 1.43, "first_layer_above_highest_ceramic_atom_angstrom": 1.81, "first_layer_to_nearest_ceramic_atom": {"K–Sr": {"least_angstrom": 3.95, "mean_angstrom": 3.98, "film_atoms": 6, "film_atoms_near_the_least": 6, "near_means_within_angstrom": 0.35}, "K–O": {"least_angstrom": 2.65, "mean_angstrom": 2.66, "film_atoms": 6, "film_atoms_near_the_least": 6, "near_means_within_angstrom": 0.35}, "K–Ti": {"least_angstrom": 3.4, "mean_angstrom": 3.45, "film_atoms": 6, "film_atoms_near_the_least": 6, "near_means_within_angstrom": 0.35}}, "in_the_top_angstrom_of_a_cell_of_the_bare_face": "2 O and 1 Ti", "area_angstrom2": 121.5, "film_principal_strains": [0.0396, -0.0199], "angle_as_laid_between_film_shortest_in_plane_bond_and_face_shortest_repeat_degrees": 8.1, "k_mesh": [5, 1, 1], "electron_barrier_with_HSE06_edges_eV": -0.11, "ceramic_HSE06_gap_on_its_mesh_eV": 3.36, "barrier_range_over_the_middle_atoms_eV": 0.72, "barrier_definition": "The bulk's HSE06 conduction edge, lined up on the electrostatic potential at the slab's middle atoms, less the slab's r²SCAN+rVV10 Fermi level. The range is the span of those atoms' line-ups. That span is between single sites of a thin, relaxed slab, and isn't the mean's error. In 173 test designs the innermost atoms alone moved the mean by at most about 0.25 eV.", "bulk_HSE06_and_r2SCAN_edges_seconds_on_16_CPUs": 19, "structure_relaxed_by_PET_MAD": {"cell_angstrom": [[3.897, 3.897, 0.0], [-15.588, 15.588, 0.0], [0.0, 0.0, 34.136]], "elements": ["Sr", "Sr", "Sr", "Sr", "Sr", "Sr", "Sr", "Sr", "O", "O", "O", "O", "O", "O", "O", "O", "Ti", "Ti", "Ti", "Ti", "Ti", "Ti", "Ti", "Ti", "O", "O", "O", "O", "O", "O", "O", "O", "O", "O", "O", "O", "O", "O", "O", "O", "Sr", "Sr", "Sr", "Sr", "Sr", "Sr", "Sr", "Sr", "O", "O", "O", "O", "O", "O", "O", "O", "Ti", "Ti", "Ti", "Ti", "Ti", "Ti", "Ti", "Ti", "O", "O", "O", "O", "O", "O", "O", "O", "O", "O", "O", "O", "O", "O", "O", "O", "Sr", "Sr", "Sr", "Sr", "Sr", "Sr", "Sr", "Sr", "O", "O", "O", "O", "O", "O", "O", "O", "Ti", "Ti", "Ti", "Ti", "Ti", "Ti", "Ti", "Ti", "O", "O", "O", "O", "O", "O", "O", "O", "O", "O", "O", "O", "O", "O", "O", "O", "K", "K", "K", "K", "K", "K", "K", "K", "K", "K", "K", "K", "K", "K", "K", "K", "K", "K", "K", "K", "K", "K", "K", "K"], "positions_angstrom": [[-11.69, 11.692, 5.688], [-11.69, 15.589, 5.688], [-7.793, 7.795, 5.688], [-7.793, 11.692, 5.688], [-3.896, 3.898, 5.688], [-3.896, 7.795, 5.688], [-15.587, 15.589, 5.688], [0.001, 3.898, 5.688], [-9.743, 13.64, 5.5], [-9.743, 17.537, 5.5], [-5.846, 9.743, 5.5], [-5.846, 13.64, 5.5], [-1.949, 5.846, 5.5], [-1.949, 9.743, 5.5], [1.948, 1.948, 5.5], [1.948, 5.846, 5.5], [-9.741, 13.64, 7.4], [-13.638, 13.64, 7.4], [-5.844, 9.743, 7.4], [-9.741, 9.743, 7.4], [-1.947, 5.846, 7.4], [-5.844, 5.846, 7.4], [-13.638, 17.537, 7.4], [-1.947, 1.949, 7.4], [-11.691, 13.64, 7.446], [-11.691, 17.537, 7.446], [-7.794, 9.743, 7.446], [-7.794, 13.64, 7.446], [-3.897, 5.846, 7.446], [-3.897, 9.743, 7.446], [0.0, 1.949, 7.446], [0.0, 5.846, 7.446], [-9.741, 11.691, 7.447], [-9.741, 15.588, 7.447], [-5.844, 7.794, 7.447], [-5.844, 11.691, 7.447], [-1.947, 3.897, 7.447], [-1.947, 7.794, 7.447], [-13.638, 15.588, 7.447], [1.95, 3.897, 7.447], [-11.691, 11.691, 9.417], [-11.691, 15.588, 9.417], [-7.794, 7.794, 9.417], [-7.794, 11.691, 9.417], [-3.897, 3.897, 9.417], [-3.897, 7.794, 9.417], [0.0, 0.0, 9.417], [-0.0, 3.897, 9.417], [-9.743, 13.64, 9.417], [-13.64, 13.64, 9.417], [-5.846, 9.743, 9.417], [-9.743, 9.743, 9.417], [-1.949, 5.846, 9.417], [-5.846, 5.846, 9.417], [1.948, 1.948, 9.417], [-1.949, 1.948, 9.417], [-9.747, 13.641, 11.291], [-13.644, 13.64, 11.291], [-5.848, 9.744, 11.305], [-9.749, 9.748, 11.298], [-1.946, 5.842, 11.299], [-5.847, 5.845, 11.304], [1.947, 1.946, 11.291], [-1.949, 1.946, 11.291], [-11.681, 13.634, 11.401], [-11.688, 17.537, 11.397], [-7.79, 9.741, 11.423], [-7.786, 13.638, 11.405], [-3.891, 5.845, 11.423], [-3.892, 9.746, 11.419], [-0.003, 1.951, 11.401], [0.001, 5.853, 11.402], [-9.73, 11.689, 11.403], [-9.733, 15.582, 11.4], [-5.836, 7.795, 11.42], [-5.839, 11.693, 11.424], [-1.943, 3.901, 11.408], [-1.945, 7.794, 11.422], [-13.633, 15.588, 11.398], [1.947, 3.903, 11.4], [-7.813, 15.606, 13.324], [-11.695, 15.587, 13.331], [-3.902, 11.699, 13.346], [-7.802, 11.702, 13.337], [0.013, 7.784, 13.334], [-3.889, 7.789, 13.344], [-11.69, 19.481, 13.331], [0.018, 3.876, 13.32], [-9.71, 13.613, 13.377], [-9.719, 17.517, 13.338], [-5.842, 9.747, 13.389], [-5.858, 13.664, 13.399], [-1.924, 5.834, 13.397], [-1.94, 9.74, 13.388], [1.932, 1.97, 13.338], [1.925, 5.869, 13.375], [-9.785, 13.679, 15.176], [-9.782, 17.566, 15.134], [-5.849, 9.752, 15.192], [-5.873, 13.672, 15.203], [-1.915, 5.816, 15.201], [-1.935, 9.734, 15.192], [-13.61, 17.497, 15.135], [1.99, 5.802, 15.174], [-11.687, 13.632, 15.348], [-11.685, 17.54, 15.247], [-7.791, 9.757, 15.447], [-7.793, 13.66, 15.483], [-3.878, 5.845, 15.446], [-3.887, 9.748, 15.442], [0.012, 1.963, 15.349], [0.02, 5.838, 15.485], [-9.745, 11.706, 15.494], [-9.725, 15.596, 15.357], [-5.833, 7.799, 15.446], [-5.841, 11.706, 15.45], [-1.924, 3.894, 15.48], [-1.929, 7.792, 15.454], [-13.633, 15.59, 15.253], [1.95, 3.897, 15.358], [-3.865, 3.888, 17.329], [0.144, 3.765, 17.307], [-7.776, 7.797, 17.315], [-3.878, 7.796, 17.327], [-11.82, 11.837, 17.323], [-7.799, 11.717, 17.335], [-1.235, 5.173, 21.213], [-0.472, 0.497, 20.976], [-6.097, 10.026, 21.175], [-5.654, 5.686, 21.193], [-11.265, 15.192, 20.962], [-10.529, 10.574, 21.296], [-2.88, 2.938, 24.888], [1.666, 2.288, 24.888], [-8.076, 8.134, 24.888], [-3.53, 7.484, 24.888], [-13.272, 13.33, 24.888], [-8.726, 12.68, 24.888], [-0.932, 4.886, 28.636], [-0.282, 0.34, 28.636], [-6.128, 10.082, 28.636], [-5.478, 5.536, 28.636], [-11.324, 15.278, 28.636], [-10.674, 10.732, 28.636]]}, "structure_relaxed_by_DFT": {"cell_angstrom": [[3.897, 3.897, 0.0], [-15.588, 15.588, 0.0], [0.0, 0.0, 34.136]], "elements": ["Sr", "Sr", "Sr", "Sr", "Sr", "Sr", "Sr", "Sr", "O", "O", "O", "O", "O", "O", "O", "O", "Ti", "Ti", "Ti", "Ti", "Ti", "Ti", "Ti", "Ti", "O", "O", "O", "O", "O", "O", "O", "O", "O", "O", "O", "O", "O", "O", "O", "O", "Sr", "Sr", "Sr", "Sr", "Sr", "Sr", "Sr", "Sr", "O", "O", "O", "O", "O", "O", "O", "O", "Ti", "Ti", "Ti", "Ti", "Ti", "Ti", "Ti", "Ti", "O", "O", "O", "O", "O", "O", "O", "O", "O", "O", "O", "O", "O", "O", "O", "O", "Sr", "Sr", "Sr", "Sr", "Sr", "Sr", "Sr", "Sr", "O", "O", "O", "O", "O", "O", "O", "O", "Ti", "Ti", "Ti", "Ti", "Ti", "Ti", "Ti", "Ti", "O", "O", "O", "O", "O", "O", "O", "O", "O", "O", "O", "O", "O", "O", "O", "O", "K", "K", "K", "K", "K", "K", "K", "K", "K", "K", "K", "K", "K", "K", "K", "K", "K", "K", "K", "K", "K", "K", "K", "K"], "positions_angstrom": [[-11.69, 11.692, 5.688], [-11.69, 15.589, 5.688], [-7.793, 7.795, 5.688], [-7.793, 11.692, 5.688], [-3.896, 3.898, 5.688], [-3.896, 7.795, 5.688], [-15.587, 15.589, 5.688], [0.001, 3.898, 5.688], [-9.743, 13.64, 5.5], [-9.743, 17.537, 5.5], [-5.846, 9.743, 5.5], [-5.846, 13.64, 5.5], [-1.949, 5.846, 5.5], [-1.949, 9.743, 5.5], [1.948, 1.948, 5.5], [1.948, 5.846, 5.5], [-9.741, 13.64, 7.4], [-13.638, 13.64, 7.4], [-5.844, 9.743, 7.4], [-9.741, 9.743, 7.4], [-1.947, 5.846, 7.4], [-5.844, 5.846, 7.4], [-13.638, 17.537, 7.4], [-1.947, 1.949, 7.4], [-11.691, 13.64, 7.446], [-11.691, 17.537, 7.446], [-7.794, 9.743, 7.446], [-7.794, 13.64, 7.446], [-3.897, 5.846, 7.446], [-3.897, 9.743, 7.446], [0.0, 1.949, 7.446], [0.0, 5.846, 7.446], [-9.741, 11.691, 7.447], [-9.741, 15.588, 7.447], [-5.844, 7.794, 7.447], [-5.844, 11.691, 7.447], [-1.947, 3.897, 7.447], [-1.947, 7.794, 7.447], [-13.638, 15.588, 7.447], [1.95, 3.897, 7.447], [-11.691, 11.691, 9.417], [-11.691, 15.588, 9.417], [-7.794, 7.794, 9.417], [-7.794, 11.691, 9.417], [-3.897, 3.897, 9.417], [-3.897, 7.794, 9.417], [0.0, 0.0, 9.417], [0.0, 3.897, 9.417], [-9.743, 13.64, 9.417], [-13.64, 13.64, 9.417], [-5.846, 9.743, 9.417], [-9.743, 9.743, 9.417], [-1.949, 5.846, 9.417], [-5.846, 5.846, 9.417], [1.948, 1.948, 9.417], [-1.949, 1.948, 9.417], [-9.744, 13.644, 11.291], [-13.638, 13.642, 11.295], [-5.843, 9.744, 11.298], [-9.746, 9.749, 11.294], [-1.939, 5.839, 11.294], [-5.841, 5.844, 11.298], [1.954, 1.947, 11.295], [-1.941, 1.944, 11.291], [-11.686, 13.631, 11.393], [-11.694, 17.538, 11.397], [-7.796, 9.738, 11.422], [-7.792, 13.635, 11.4], [-3.9, 5.846, 11.422], [-3.899, 9.744, 11.415], [-0.011, 1.952, 11.394], [-0.008, 5.853, 11.4], [-9.739, 11.685, 11.4], [-9.743, 15.579, 11.395], [-5.847, 7.794, 11.415], [-5.848, 11.691, 11.422], [-1.956, 3.902, 11.401], [-1.956, 7.795, 11.423], [-13.642, 15.588, 11.398], [1.938, 3.905, 11.394], [-7.817, 15.611, 13.303], [-11.694, 15.594, 13.321], [-3.905, 11.7, 13.305], [-7.809, 11.707, 13.306], [0.017, 7.778, 13.307], [-3.887, 7.786, 13.306], [-11.684, 19.482, 13.321], [0.024, 3.874, 13.303], [-9.716, 13.606, 13.374], [-9.716, 17.507, 13.334], [-5.841, 9.74, 13.393], [-5.862, 13.655, 13.398], [-1.934, 5.832, 13.398], [-1.951, 9.748, 13.393], [1.918, 1.976, 13.334], [1.916, 5.873, 13.374], [-9.794, 13.693, 15.165], [-9.778, 17.58, 15.126], [-5.853, 9.752, 15.18], [-5.879, 13.674, 15.188], [-1.913, 5.812, 15.189], [-1.938, 9.735, 15.18], [-13.595, 17.501, 15.126], [2.003, 5.794, 15.165], [-11.693, 13.621, 15.334], [-11.695, 17.532, 15.215], [-7.792, 9.744, 15.435], [-7.794, 13.639, 15.465], [-3.898, 5.846, 15.439], [-3.895, 9.744, 15.442], [-0.009, 1.959, 15.334], [-0.006, 5.84, 15.47], [-9.75, 11.684, 15.473], [-9.733, 15.579, 15.334], [-5.844, 7.796, 15.445], [-5.846, 11.69, 15.44], [-1.948, 3.898, 15.466], [-1.947, 7.797, 15.438], [-13.645, 15.584, 15.216], [1.932, 3.896, 15.334], [-3.866, 3.868, 17.302], [0.118, 3.777, 17.255], [-7.8, 7.805, 17.301], [-3.883, 7.786, 17.308], [-11.81, 11.804, 17.255], [-7.824, 11.72, 17.298], [-1.16, 5.096, 21.241], [-0.424, 0.455, 20.897], [-6.113, 10.043, 21.186], [-5.614, 5.646, 21.19], [-11.302, 15.234, 20.892], [-10.581, 10.624, 21.284], [-2.885, 2.939, 24.892], [1.662, 2.289, 24.892], [-8.081, 8.135, 24.892], [-3.534, 7.485, 24.892], [-13.277, 13.331, 24.892], [-8.73, 12.681, 24.892], [-0.936, 4.887, 28.641], [-0.287, 0.341, 28.641], [-6.132, 10.083, 28.641], [-5.483, 5.537, 28.641], [-11.329, 15.279, 28.641], [-10.679, 10.733, 28.641]]}, "work_of_adhesion_is_capped": "The calculated work to part is larger than the metal's own work of cohesion, so the work of adhesion is the latter. The work to part is the interface's, and a margin of under about 0.1 J/m² doesn't settle which would break first.", "notes_on_the_results": {"known_limit": "The size of a negative barrier is unsure. Such a value says only that this method finds no barrier, with r²SCAN+rVV10's Fermi level above even HSE06's bulk conduction edge. Electrons can then enter the ceramic and bend its bands over 1 to 3 nm, so the value depends on the depth at which it's read, which here is the middle of a thin slab. On TiO₂ and titanates, and less so on NaTaO₃ and WO₃, a negative value may come more from the line-up than from bending, as it depends on which atoms place the edge. Which atoms place the edge correctly wasn't established.", "warnings": ["The first layer's atoms have moved sideways against one another by 1.5 Å in rms, so that layer has turned or rearranged under the rest of the film, and the results are for that structure. In PET-MAD this placing takes 1.10 J/m² to part, against a median of 1.09 for all 16.", "The ceramic's top, from which the height is taken, is at its highest O, and 0.22 Å above the bare face's. Of the atoms in its outer 1 Å, 10 of 16 O have risen by 0.19 to 0.23 Å. The rest have kept their heights within 0.1 Å."]}, "run_times": ["search of a film's placings with PET-MAD (144 atoms): 203 s on 16 vCPUs (AMD EPYC).", "r²SCAN+rVV10 relaxation of a slab, 5 runs (24 to 144 atoms): 25 to 1,704 s each on 16 vCPUs (AMD EPYC).", "r²SCAN+rVV10 levels of a slab (144 atoms): 87 s on 16 vCPUs (AMD EPYC)."]}